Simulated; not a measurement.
{"formula": "CsPbBr3", "space_group": "Pnma", "property": "the elastic constants, and the bulk, shear and Young's moduli", "method": {"name": "small strains, starting from the crystal as relaxed in r²SCAN+D3", "program": "our DFT code", "run_in": "r²SCAN+D3", "as_run": ["Our DFT code strained the relaxed crystal, in r²SCAN+D3."], "by_quantity": ["bulk modulus: r²SCAN+D3, Hill's mean"], "in_general": "The cell is strained slightly along each independent direction, its atoms are relaxed, and the elastic constants are read from the stresses, in the ground state's own method and magnetic order. The moduli are Hill's means for a dense polycrystal at 0 K. They say how a perfect crystal gives at first, and nothing of when it yields or breaks. Our DFT code, VASP or ABINIT gives the forces and stresses, and our own scripts fit the constants to them. Outside our DFT code they also relax the atoms, and they correct VASP's stress for its cutoff."}, "notes": ["Our DFT code strained the relaxed crystal, in r²SCAN+D3."], "caution": "Some of these results are doubtful; see the notes after them.", "values": {"bulk_modulus_in_GPa": 19, "shear_modulus_in_GPa": 7, "Young's_modulus_in_GPa": 19}, "structure": {"cell": {"a": 8.429, "b": 11.745, "c": 8.004}, "sites": [["Cs", "4c", 0.0683, 0.25, 0.4779], ["Pb", "4a", 0, 0, 0], ["Br", "4c", 0.4935, 0.25, 0.5715], ["Br", "8d", 0.1989, 0.5368, 0.6938]], "relaxed_in": "r²SCAN+D3", "starting_structure": "a measured one from the Crystallography Open Database"}, "notes_on_the_results": {"notes": ["Elastic constants in GPa (atoms relaxed under strains of about 1%, x along a and y in the plane of a and b): C₁₁ = 30.8, C₁₂ = 13.0, C₁₃ = 18.4, C₂₂ = 39.1, C₂₃ = 14.3, C₃₃ = 19.4, C₄₄ = 6.2, C₅₅ = 12.8, C₆₆ = 7.3.", "A polycrystal, by Hill's mean: bulk modulus 19.3 GPa, shear modulus 7.1 GPa, Young's modulus 18.9 GPa, Poisson's ratio 0.34. The crystal is so anisotropic that the mean is only a rough guide, since Reuss's and Voigt's bounds put the shear modulus between 5.9 and 8.2 GPa."]}, "run_times": {"this_calculation": ["Our DFT code, r²SCAN+D3 relaxation in a fixed cell for the elastic constants, 7 runs (20 atoms, 24 k-points): from 22 s to 66 s (both of those: 4 steps) on 16 vCPUs, summing to 5.0 min."]}}